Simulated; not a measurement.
{"material": "amorphous InGaZnO₄", "defect": "electrons trapped by the film itself, singly and as a closed-shell pair", "method": "These results are calculated by density functional theory, in the hybrid HSE06 unless a key names another functional. The film is modelled by 6 periodic cells, with no surface, which were chosen from 8 for a low energy and a wide gap. First the learned potential PET-MAD-S 1.6 quenched them from the melt at about 60 K/ps, with springs to keep hot anions from pairing. r²SCAN then aged each by keeping whichever of over 100 local disturbances lowered it, and r²SCAN+rVV10 relaxed it to zero stress. Plain r²SCAN then relaxed its atoms once more. Each site is one cell, with the deepest trap that was found in it at each charge. A pair can lie elsewhere than a single carrier, or switch several bonds, so U needn't be one trap's. Our plane-wave PAW DFT code relaxed each charge at fixed volume and spin, first in r²SCAN (500 eV) from distorted starts and from the neighbouring charges' structures, and then in HSE06 (450 eV) from the best of those, at the k-point (¼, ¼, ¼), with Γ too for the band edges. Spin–orbit coupling and zero-point motion are left out. Charged cells have Kumagai and Oba's correction, and vertical levels that of Gake et al., both in our own code, with the film's dielectric constants from perturbation theory in r²SCAN, at Γ in one to three of its cells.", "known_error": "In our tests, mostly on vacancies, H and main-group guests in oxides and nitrides, a site's thermodynamic level in HSE06 moved by 0.05 eV in VASP at the same structures (root mean square), by 0.2 in a cell four times as large, and by 0.2 with 60% more starts, which moved a mean of six sites by 0.1. Most hardly moved, and a few by 1 eV or more. Those starts moved HSE06's vertical levels by 0.4 eV, and formation energies in both HSE06 and r²SCAN by 0.2, apart from two sites in Si₃N₄. Where we compared them, HSE06's gaps of such cells lay from about 1.5 eV under measured ones (SiO₂ and AlN) to about 1 over (Nb₂O₅), so whether a level near an edge is in a real film's gap isn't settled.", "check_against_measurements": "In HSE06, eleven vertical levels in amorphous oxides were 0.9 eV from measured absorption, photoemission and detrapping energies (root mean square), which misses our bar of 0.6, though an absorption also has the attraction that these leave out. The error in a change was 1.2 eV, against 2.1 for predicting none. HSE06's thermodynamic levels in two silicate glasses failed against redox potentials in melts: under 80% of pairs were in order, and changes were worse than predicting none. A melt compensates each charge and these cells don't, and the errors follow the defect's charge, by about 1 eV for each unit.", "definitions": "A level is the Fermi level at which two relaxed charges are equal in energy, whatever barrier lies between them. A vertical level keeps the atoms of its first charge, and has no attraction between electron and hole. Each method's edges are its own highest filled and lowest empty levels of the same cell with nothing added. They can be tail states, and they and the film's own traps can lie on the miscoordinated atoms that a fast quench leaves. U is the level at which a charge gains an electron less that at which it loses one. A carrier counts as spread if under about half of it lies in a sphere of 15 atoms' volume. So small a cell can't hold a shallow, hydrogen-like state. A state with no unpaired electron is spin-restricted. Each method has its own state of each charge, which is the lowest that it found, except that one with a spread carrier has to be 0.7 eV lower to count. Charges that weren't tried can be lower, as the film itself can trap further carriers. A bond is any contact within 0.45 Å of the covalent radii's sum that no third atom bridges at over 80°.", "charges_tried": ["0", "−1", "−2"], "sites": 6, "levels": [{"charges": "0/−1", "above_valence_edge_in_hse06_ev": {"mean": 3.33, "sites": 1}, "below_conduction_edge_in_hse06_ev": {"mean": -0.56, "sites": 1}, "above_valence_edge_by_site_in_hse06_ev": [null, null, null, null, null, 3.33], "above_valence_edge_in_r2scan_ev": {"mean": 2.28, "sites": 1}, "notes_on_hse06": ["At 5 of the 6 sites there is no value, as a carrier is spread over the cell at charge −1.", "At 1 of the 6 sites it lies above the conduction edge, so charge −1 is at best metastable."]}, {"charges": "−1/−2", "above_valence_edge_in_hse06_ev": {"mean": 3.14, "sites": 1}, "below_conduction_edge_in_hse06_ev": {"mean": -0.37, "sites": 1}, "above_valence_edge_by_site_in_hse06_ev": [null, null, null, null, null, 3.14], "above_valence_edge_in_r2scan_ev": {"mean": 2.17, "sites": 1}, "notes_on_hse06": ["At 5 of the 6 sites there is no value, as a carrier is spread over the cell at charge −1 and −2.", "At 1 of the 6 sites it lies above the conduction edge, so charge −2 is at best metastable."]}, {"charges": "0/−2", "above_valence_edge_in_hse06_ev": {"mean": 3.23, "sites": 1}, "below_conduction_edge_in_hse06_ev": {"mean": -0.46, "sites": 1}, "above_valence_edge_by_site_in_hse06_ev": [null, null, null, null, null, 3.23], "above_valence_edge_in_r2scan_ev": {"mean": 2.22, "sites": 1}, "notes_on_hse06": ["At 5 of the 6 sites there is no value, as a carrier is spread over the cell at charge −2.", "At 1 of the 6 sites it lies above the conduction edge, so charge −2 is at best metastable."]}], "vertical_levels": [{"from_charge": "−1", "to_charge": "0", "above_valence_edge_in_hse06_ev": {"mean": 2.34, "sites": 1}, "below_conduction_edge_in_hse06_ev": {"mean": 0.43, "sites": 1}, "above_valence_edge_by_site_in_hse06_ev": [null, null, null, null, null, 2.34], "notes_on_hse06": ["At 5 of the 6 sites there is no value, as a carrier lay away from the defect, the orbital nearest the gap wasn't the defect's, the changed state wasn't found on it, or a calculation failed. The mean leaves such sites out."]}, {"from_charge": "−1", "to_charge": "−2", "above_valence_edge_in_hse06_ev": {"mean": 3.61, "sites": 1}, "below_conduction_edge_in_hse06_ev": {"mean": -0.84, "sites": 1}, "above_valence_edge_by_site_in_hse06_ev": [null, null, null, null, null, 3.61], "notes_on_hse06": ["At 5 of the 6 sites there is no value, as a carrier lay away from the defect, the orbital nearest the gap wasn't the defect's, the changed state wasn't found on it, or a calculation failed. The mean leaves such sites out.", "At 1 of the 6 sites it lies within the conduction band."]}, {"from_charge": "−2", "to_charge": "−1", "above_valence_edge_in_hse06_ev": {"mean": 2.22, "sites": 1}, "below_conduction_edge_in_hse06_ev": {"mean": 0.55, "sites": 1}, "above_valence_edge_by_site_in_hse06_ev": [null, null, null, null, null, 2.22], "notes_on_hse06": ["At 5 of the 6 sites there is no value, as a carrier lay away from the defect, the orbital nearest the gap wasn't the defect's, the changed state wasn't found on it, or a calculation failed. The mean leaves such sites out."]}], "u_by_charge_in_hse06_ev": {"−1": {"mean": -0.19, "sites": 1}}, "states_in_hse06": [{"charge": "0", "sites_where_it_is_the_lowest_of_the_charges_tried_somewhere_in_the_gap": 6, "sites_by_unpaired_electrons": {"0": 6}}, {"charge": "−1", "sites_by_where_its_carriers_lie": {"some spread over the cell": 5, "bound": 1}, "sites_where_it_is_the_lowest_of_the_charges_tried_somewhere_in_the_gap": 0, "sites_by_unpaired_electrons": {"1": 1}, "sites_by_element_with_most_spin": {"In": 1}}, {"charge": "−2", "sites_by_where_its_carriers_lie": {"some spread over the cell": 5, "bound": 1}, "sites_where_it_is_the_lowest_of_the_charges_tried_somewhere_in_the_gap": 0, "sites_by_unpaired_electrons": {"0": 1}}], "film": {"cells": 6, "atoms_in_a_cell": {"Ga": 15, "In": 15, "O": 60, "Zn": 15}, "atoms_of_all_its_cells_by_number_of_bonds_in_r2scan": {"Ga": {"4": 48, "5": 37, "6": 5}, "In": {"5": 43, "6": 47}, "O": {"2": 1, "3": 147, "4": 210, "5": 2}, "Zn": {"3": 1, "4": 60, "5": 28, "6": 1}}, "density_in_r2scan_rvv10_g_per_cm3": 6.09, "static_dielectric_constant_in_r2scan": 12.78, "electronic_dielectric_constant_in_r2scan": 4.14, "gap_in_hse06_ev": 2.69, "gap_in_r2scan_ev": 1.5}, "run_times": ["a batch of r²SCAN relaxations in our DFT code, 59 runs (105 atoms): 16 to 1,136 s each on 16 vCPUs (AMD EPYC, Intel Xeon).", "a batch of r²SCAN single points in our DFT code, 6 runs (105 atoms): 10 to 14 s each on 16 vCPUs (AMD EPYC).", "a batch of HSE06 relaxations in our DFT code, 28 runs (105 atoms): 85 to 2,195 s each on 16 vCPUs (AMD EPYC).", "a batch of HSE06 single points in our DFT code, 7 runs (105 atoms): 35 to 395 s each on 16 vCPUs (AMD EPYC)."]}